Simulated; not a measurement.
{"formula": "Ti2Fe2Co2GaAl", "space_group": "P-4m2", "property": "band gap under pressure", "method": {"name": "r²SCAN, from cells of slightly less and more volume with the shape and atoms relaxed, at 0 K", "program": "dft", "known_error": "In our tests of r²SCAN on nine mostly stiff crystals without moments, the gap's dE/d ln V was on average 1.0 eV from the measured one and its dE/dP 7 meV per GPa, though a soft crystal's error per GPa can be many times that."}, "notes": ["The remaining notes are on the crystal's structure and ground state.", "r²SCAN puts the magnetic metals Cr, Fe and Co too low in energy beside many of their compounds, so one that has been made can seem unstable, most of all where that element is among its competing phases.", "In an intermetallic compound, boride, carbide or silicide of a transition metal, the gap in r²SCAN can be too wide as well as too narrow."], "caution": "Some of these results are doubtful; see the notes after them.", "values": {"gap_slope_with_pressure_meV_per_GPa": 1.3, "gap_slope_with_log_volume_eV": -0.28, "least_direct_gap_slope_with_log_volume_eV": -0.32, "hydrostatic_bulk_modulus_GPa": 210}, "structure": {"cell": {"a": 4.072, "c": 5.76}, "sites": [["Ti", "1a", 0, 0, 0], ["Ti", "1c", 0.5, 0.5, 0.5], ["Fe", "2g", 0, 0.5, 0.2512], ["Co", "2g", 0, 0.5, 0.7483], ["Ga", "1b", 0.5, 0.5, 0], ["Al", "1d", 0, 0, 0.5]], "relaxed_in": "r²SCAN", "starting_structure": "a calculated one from the Open Quantum Materials Database"}, "ground_state": {"method": "r²SCAN", "program": "dft", "energy_above_hull_meV_per_atom": 36, "band_gap_eV": 0.26, "magnetic_order": "none"}, "notes_on_the_results": {"notes": ["With 1% less and more volume (steps of 0.01 in ln V), and the shape and atoms relaxed, the pressure changes by +2.14 and −2.05 GPa, which is a bulk modulus of 210 GPa. Each 1% of volume changes a by 0.33% and c by 0.34%.", "The r²SCAN gap changes by +3 meV when squeezed and by −3 meV when stretched, so dE/d ln V is −0.28 eV and dE/dP is 1.3 meV per GPa.", "The least direct gap changes by +3 meV when squeezed and by −3 meV when stretched, so its dE/d ln V is −0.32 eV and its dE/dP is 1.5 meV per GPa.", "A slope of under 1 eV in the volume is within the method's error, so even its sign is unsure."]}, "run_times": {"this_property": ["r²SCAN relaxation in a fixed cell, 5 runs (8 atoms, 392 k-points): from 14 s (1 step) to 23 s (3 steps) on 4 vCPUs (Intel Xeon), summing to 91 s.", "r²SCAN single point with band energies, 2 runs (8 atoms): 14 s (256 k-points, bands at 144 k-points) and 14 s (216 k-points, bands at 138 k-points) on 4 vCPUs (Intel Xeon).", "Together these used 7.9 vCPU-minutes."]}}